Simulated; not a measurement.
{"material": "amorphous Al₀.₈B₀.₂O₁.₅ on 4H-SiC", "family": "amorphous insulators on GaN and silicon carbide", "design": {"channel": "4H-SiC", "host": "Al", "guest": "B", "share": 0.2, "nitrogen": 0}, "what": "one cell of amorphous Al₀.₈B₀.₂O₁.₅", "formula": "Al40B10O75", "method": "Quenched from the melt with the learned potential PET-MAD, which also gave the vibrations, and relaxed with its cell in r²SCAN (our DFT code). The gap with vibrations is from one snapshot, so its difference from the gap at rest is noisy. A gap is at Γ. It passes over one filled level for every 20 anions, and up to as many empty ones that are spread over fewer than ten atoms. Our DFT code is version 0.2.0, and VASP is version 6.6.1, in our patched build r10. PET-MAD gives forces in two ways, as the gradient of its energy and by a quicker direct prediction, which needn't agree with it. This cell was quenched with the gradient, and the glasses in the method's own check against measurements with the direct forces. The optical permittivity is from r²SCAN in VASP.", "check_against_measurements": {"summary": "Barriers for holes were compared with 18 photoemission values from three groups, mostly of simple oxides on GaN. A change of insulator within one group's values was 0.63 eV off, against 1.03 eV for predicting no change, but among the metal oxides alone it was hardly better than predicting no change. Barriers for electrons failed the same check (1.6 eV off, no better than no change), and oxynitrides, the interface's own dipole and the other properties are unchecked.", "properties": {"barrier for holes": {"bar": "missed, with an error in a change of 0.63 eV, where 0.5 was allowed and predicting no change gives 1.03", "least_change_taken_as_resolved": "0.65 eV"}}, "failed": {"barrier for electrons": "an error in a change of 1.63 eV, against a bar of 0.50 and 1.60 for predicting no change"}}, "known_limit": "Against 12 measured cases on GaN and SiC, ten of this method's conduction edges were within about 0.8 eV, as often high as low. MgO's was about 3 eV too low, and that of an oxide of Al and Ti 1.5 eV too high. So a change in the barrier for electrons between insulators was no better than predicting none.", "caveats": ["By our own rule, a cell is partly crystallised if its cations' strongest Bragg peak is over half a perfect crystal's. Glassy ones have 0.15 to 0.4 of it, and some lie between.", "The hybrid's gaps of these glasses can miss those of real films by about 2 eV either way. Silica's is 9.9 eV against a measured 8.9 (Afanas'ev and Stesmans, 2000), and MgO's barriers on GaN are 2.3 eV for holes and 0.1 for electrons, against a measured 1.2 and 2.8 (Supardan and colleagues, 2019)."], "quench_ps": 14.1, "partly_crystallised": false, "density_g_cm3": 2.352, "optical_permittivity_zz": 2.341, "gap_ev": {"r2scan": 4.64, "hse06": 5.693, "dielectric_dependent_pbe0": 8.213, "dielectric_dependent_pbe0_with_vibrations": 7.88}, "cations": {"Al": {"anions_around": 4.325, "median_bond_angstrom": 1.796}, "B": {"anions_around": 2.9, "median_bond_angstrom": 1.366}}, "largest_force_left_ev_angstrom": 0.036, "structure_from_learned_potential": {"lattice_angstrom": [[11.872, 0.0, 0.0], [0.0, 11.872, 0.0], [0.0, 0.0, 11.872]], "sites_fractional": [["O", 0.2942, 0.0587, 0.3222], ["O", 0.1183, 0.6637, 0.5148], ["O", 0.9074, 0.8123, 0.4295], ["O", 0.4662, 0.6559, 0.6969], ["Al", 0.3923, 0.708, 0.9635], ["B", 0.0278, 0.2913, 0.3335], ["Al", 0.807, 0.793, 0.5422], ["Al", 0.8317, 0.5394, 0.155], ["O", 0.121, 0.3036, 0.2611], ["O", 0.9686, 0.9443, 0.8309], ["Al", 0.2363, 0.5395, 0.987], ["B", 0.6498, 0.0353, 0.7179], ["B", 0.5511, 0.2704, 0.9184], ["O", 0.7826, 0.6483, 0.5193], ["O", 0.068, 0.8542, 0.5966], ["O", 0.1497, 0.2709, 0.6316], ["O", 0.3997, 0.2588, 0.6451], ["Al", 0.7937, 0.5093, 0.587], ["Al", 0.016, 0.4695, 0.0364], ["Al", 0.9935, 0.2486, 0.8972], ["O", 0.8015, 0.646, 0.2675], ["Al", 0.4438, 0.719, 0.369], ["Al", 0.0106, 0.2974, 0.5687], ["Al", 0.1542, 0.3068, 0.1153], ["O", 0.1789, 0.9098, 0.1765], ["Al", 0.3982, 0.7359, 0.5903], ["Al", 0.0595, 0.7859, 0.4505], ["Al", 0.2014, 0.9387, 0.5736], ["O", 0.0888, 0.5668, 0.9449], ["O", 0.9821, 0.5296, 0.1762], ["O", 0.6849, 0.2547, 0.3002], ["O", 0.0718, 0.8021, 0.0039], ["O", 0.9298, 0.243, 0.3094], ["Al", 0.0888, 0.1458, 0.6895], ["O", 0.0427, 0.7172, 0.2985], ["B", 0.4058, 0.4121, 0.8774], ["O", 0.5568, 0.0574, 0.6729], ["O", 0.0522, 0.3369, 0.4354], ["Al", 0.6652, 0.3081, 0.1473], ["B", 0.9217, 0.4297, 0.7349], ["O", 0.534, 0.7041, 0.9403], ["O", 0.6286, 0.586, 0.0788], ["O", 0.603, 0.7231, 0.3922], ["Al", 0.1629, 0.7169, 0.6513], ["Al", 0.8475, 0.0211, 0.8703], ["Al", 0.8194, 0.581, 0.8861], ["Al", 0.7557, 0.1631, 0.9964], ["O", 0.3583, 0.5955, 0.0575], ["Al", 0.8123, 0.1742, 0.2607], ["O", 0.9256, 0.84, 0.1712], ["O", 0.1706, 0.4551, 0.0972], ["O", 0.1662, 0.0196, 0.7026], ["O", 0.2502, 0.2062, 0.0813], ["O", 0.2701, 0.0593, 0.5216], ["O", 0.6617, 0.5013, 0.6473], ["O", 0.4467, 0.6356, 0.2438], ["O", 0.2471, 0.589, 0.6545], ["O", 0.3474, 0.806, 0.2904], ["Al", 0.7069, 0.3953, 0.3395], ["O", 0.1866, 0.519, 0.346], ["Al", 0.5438, 0.536, 0.1969], ["Al", 0.4596, 0.1633, 0.7331], ["Al", 0.0809, 0.7973, 0.1554], ["O", 0.2764, 0.4207, 0.4991], ["O", 0.3646, 0.1008, 0.8216], ["O", 0.9635, 0.1684, 0.621], ["O", 0.8634, 0.5044, 0.0083], ["Al", 0.3323, 0.7045, 0.1701], ["O", 0.7516, 0.4253, 0.1964], ["O", 0.2939, 0.6635, 0.8668], ["O", 0.2003, 0.9728, 0.9408], ["O", 0.8867, 0.7057, 0.9059], ["O", 0.8625, 0.1721, 0.8909], ["O", 0.7693, 0.0116, 0.0016], ["Al", 0.2795, 0.9405, 0.0637], ["O", 0.9198, 0.4096, 0.6187], ["O", 0.4805, 0.823, 0.4985], ["O", 0.5308, 0.3869, 0.1692], ["Al", 0.2846, 0.2889, 0.5675], ["Al", 0.1084, 0.5799, 0.2407], ["O", 0.6799, 0.863, 0.5186], ["O", 0.6324, 0.2545, 0.0031], ["Al", 0.5781, 0.5605, 0.7444], ["O", 0.0749, 0.7376, 0.771], ["O", 0.9728, 0.3665, 0.8112], ["O", 0.5679, 0.2207, 0.8208], ["O", 0.8184, 0.0317, 0.2458], ["B", 0.43, 0.3264, 0.198], ["Al", 0.87, 0.9755, 0.1236], ["Al", 0.057, 0.9419, 0.9549], ["O", 0.4351, 0.2178, 0.1628], ["Al", 0.2356, 0.5633, 0.4904], ["Al", 0.3434, 0.5717, 0.7628], ["Al", 0.253, 0.9202, 0.3086], ["Al", 0.2283, 0.07, 0.8332], ["O", 0.9811, 0.0255, 0.0422], ["O", 0.3699, 0.046, 0.0956], ["O", 0.1828, 0.679, 0.1566], ["B", 0.5939, 0.8096, 0.4737], ["Al", 0.2379, 0.3689, 0.3561], ["O", 0.3614, 0.6486, 0.4725], ["O", 0.1023, 0.164, 0.8407], ["Al", 0.8966, 0.7589, 0.2911], ["O", 0.7905, 0.2227, 0.1216], ["O", 0.0302, 0.3159, 0.0252], ["O", 0.7805, 0.4612, 0.4431], ["O", 0.7417, 0.0121, 0.7657], ["O", 0.2789, 0.8158, 0.629], ["Al", 0.7115, 0.6075, 0.392], ["B", 0.6077, 0.625, 0.9723], ["O", 0.3513, 0.8116, 0.0576], ["O", 0.2954, 0.445, 0.8813], ["O", 0.4588, 0.3375, 0.9443], ["Al", 0.0312, 0.6969, 0.9069], ["O", 0.3485, 0.3778, 0.2544], ["O", 0.463, 0.4773, 0.798], ["Al", 0.9807, 0.8441, 0.7183], ["B", 0.2812, 0.113, 0.4209], ["B", 0.3481, 0.1552, 0.1151], ["O", 0.8589, 0.5247, 0.7538], ["O", 0.6673, 0.5796, 0.877], ["O", 0.6112, 0.5131, 0.33], ["O", 0.2759, 0.2302, 0.4258], ["O", 0.1662, 0.8862, 0.4224], ["O", 0.8506, 0.8123, 0.6749]]}, "structure_after_r2scan": {"lattice_angstrom": [[11.683, 0.266, -0.141], [0.266, 11.981, 0.035], [-0.141, 0.035, 12.051]], "sites_fractional": [["O", 0.2807, 0.0576, 0.3252], ["O", 0.1153, 0.6665, 0.5144], ["O", 0.8998, 0.8157, 0.4244], ["O", 0.4719, 0.6558, 0.6914], ["Al", 0.3825, 0.7149, 0.9579], ["B", 0.0311, 0.2894, 0.3357], ["Al", 0.8004, 0.7956, 0.5337], ["Al", 0.8369, 0.5392, 0.1586], ["O", 0.1246, 0.3086, 0.2667], ["O", 0.9747, 0.9428, 0.8234], ["Al", 0.236, 0.5276, 0.9889], ["B", 0.6593, 0.0324, 0.7306], ["B", 0.5513, 0.2731, 0.9213], ["O", 0.7794, 0.6511, 0.5131], ["O", 0.0632, 0.8582, 0.5956], ["O", 0.1499, 0.2717, 0.6329], ["O", 0.4016, 0.2524, 0.6539], ["Al", 0.7965, 0.5138, 0.5795], ["Al", 0.0215, 0.4698, 0.0407], ["Al", 0.9939, 0.2515, 0.9007], ["O", 0.8024, 0.6479, 0.2651], ["Al", 0.4349, 0.7118, 0.3649], ["Al", 0.0087, 0.3048, 0.5689], ["Al", 0.1542, 0.3004, 0.1223], ["O", 0.1701, 0.9119, 0.1742], ["Al", 0.3976, 0.7334, 0.5852], ["Al", 0.0548, 0.7906, 0.4509], ["Al", 0.1964, 0.9395, 0.5743], ["O", 0.0895, 0.5657, 0.9476], ["O", 0.9903, 0.5289, 0.1799], ["O", 0.6953, 0.2578, 0.2993], ["O", 0.0792, 0.7957, 0.9984], ["O", 0.944, 0.2272, 0.3066], ["Al", 0.087, 0.1507, 0.6907], ["O", 0.0403, 0.7221, 0.3024], ["B", 0.4085, 0.4188, 0.8685], ["O", 0.5614, 0.05, 0.6863], ["O", 0.0425, 0.3403, 0.4353], ["Al", 0.6736, 0.3121, 0.1485], ["B", 0.9261, 0.4379, 0.7405], ["O", 0.5275, 0.7053, 0.9418], ["O", 0.6202, 0.5781, 0.0763], ["O", 0.5948, 0.7215, 0.3831], ["Al", 0.1615, 0.7176, 0.6503], ["Al", 0.8608, 0.0228, 0.8877], ["Al", 0.821, 0.5872, 0.892], ["Al", 0.7545, 0.1695, 0.9957], ["O", 0.3495, 0.6004, 0.0471], ["Al", 0.8208, 0.1689, 0.2601], ["O", 0.9207, 0.835, 0.1626], ["O", 0.1797, 0.4403, 0.0895], ["O", 0.1676, 0.0218, 0.7035], ["O", 0.2487, 0.1944, 0.0918], ["O", 0.2649, 0.0559, 0.5225], ["O", 0.6725, 0.5017, 0.6503], ["O", 0.4363, 0.6273, 0.2416], ["O", 0.2505, 0.5889, 0.6509], ["O", 0.3386, 0.8036, 0.2869], ["Al", 0.7156, 0.3961, 0.338], ["O", 0.1886, 0.5185, 0.3509], ["Al", 0.5407, 0.5326, 0.1937], ["Al", 0.4617, 0.156, 0.7439], ["Al", 0.0777, 0.7976, 0.1491], ["O", 0.2777, 0.4164, 0.5031], ["O", 0.3671, 0.0959, 0.8293], ["O", 0.9609, 0.1791, 0.6185], ["O", 0.8667, 0.5105, 0.0142], ["Al", 0.3258, 0.7034, 0.1653], ["O", 0.7612, 0.425, 0.1976], ["O", 0.2968, 0.6865, 0.8471], ["O", 0.2035, 0.9744, 0.9446], ["O", 0.8842, 0.7113, 0.9103], ["O", 0.8656, 0.1753, 0.8985], ["O", 0.7588, 0.0206, 0.003], ["Al", 0.2793, 0.9434, 0.0717], ["O", 0.924, 0.4223, 0.6239], ["O", 0.4711, 0.8191, 0.4918], ["O", 0.5312, 0.384, 0.1706], ["Al", 0.2858, 0.2856, 0.5718], ["Al", 0.1047, 0.5896, 0.2543], ["O", 0.6707, 0.8653, 0.5001], ["O", 0.6368, 0.2708, 0.004], ["Al", 0.5849, 0.5604, 0.7437], ["O", 0.0678, 0.734, 0.7654], ["O", 0.9752, 0.3648, 0.8119], ["O", 0.5705, 0.2106, 0.8334], ["O", 0.8254, 0.0276, 0.2417], ["B", 0.4347, 0.3208, 0.2014], ["Al", 0.8605, 0.9716, 0.1166], ["Al", 0.064, 0.9307, 0.9448], ["O", 0.4411, 0.2143, 0.1615], ["Al", 0.2365, 0.5611, 0.4943], ["Al", 0.3484, 0.5819, 0.7608], ["Al", 0.2426, 0.9203, 0.3098], ["Al", 0.2294, 0.0669, 0.8345], ["O", 0.9664, 0.0065, 0.0209], ["O", 0.3771, 0.0374, 0.1107], ["O", 0.177, 0.6757, 0.1616], ["B", 0.5845, 0.8088, 0.4624], ["Al", 0.243, 0.368, 0.3608], ["O", 0.3609, 0.6439, 0.4711], ["O", 0.1031, 0.1649, 0.841], ["Al", 0.8918, 0.7637, 0.2873], ["O", 0.7956, 0.2189, 0.1227], ["O", 0.0282, 0.315, 0.0301], ["O", 0.7868, 0.4635, 0.4404], ["O", 0.7558, 0.0155, 0.7768], ["O", 0.2763, 0.8137, 0.6258], ["Al", 0.7117, 0.6093, 0.3849], ["B", 0.6018, 0.6227, 0.9721], ["O", 0.3452, 0.8105, 0.0603], ["O", 0.2977, 0.4614, 0.8697], ["O", 0.4537, 0.3398, 0.9376], ["Al", 0.0306, 0.6956, 0.9015], ["O", 0.3542, 0.3689, 0.2628], ["O", 0.4706, 0.4795, 0.7947], ["Al", 0.9733, 0.8466, 0.7121], ["B", 0.2749, 0.1103, 0.424], ["B", 0.3533, 0.1476, 0.1241], ["O", 0.8704, 0.5354, 0.7657], ["O", 0.6671, 0.5806, 0.8791], ["O", 0.615, 0.5141, 0.3239], ["O", 0.2767, 0.2269, 0.4318], ["O", 0.159, 0.8885, 0.4227], ["O", 0.8427, 0.8177, 0.6649]]}, "run_times": ["r²SCAN and HSE06 on the channel's crystal in our DFT code (8 atoms): 8 s on 16 vCPUs (Intel Xeon).", "melt and quench of the insulator on the channel with PET-MAD, 10 runs (295 atoms): 812 to 2,198 s each on 16 vCPUs (AMD EPYC, Intel Xeon).", "r²SCAN relaxation of the stack in our DFT code, 10 runs (391 atoms): 185 to 352 s each on 16 vCPUs (AMD EPYC, Intel Xeon).", "melt, quench and vibrations of the glass with PET-MAD, on its energy's gradient, 6 runs (125 atoms): 3,114 to 3,451 s each on 4 vCPUs (Intel Xeon).", "r²SCAN relaxation of the glass in our DFT code, 6 runs (125 atoms): 137 to 640 s each on 16 vCPUs (AMD EPYC, Intel Xeon).", "levels of the glass in our DFT code, once with HSE06 and twice with dielectric-dependent PBE0, 6 runs (125 atoms): 153 to 411 s each on 16 vCPUs (AMD EPYC, Intel Xeon)."]}